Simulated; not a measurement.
{"formula": "HfTiTe4", "space_group": "P2/m", "property": "band gap", "method": {"name": "HSE06, without phonons or spin–orbit coupling, but for the values that name the coupling", "program": "dft", "known_error": "In our tests HSE06 closed several narrow gaps, of up to 0.3 eV, and an optical one of 0.75 eV. A zero can also be false where the real crystal has a lower symmetry."}, "notes": ["The calculation keeps the crystal's symmetry, so it could miss a gap that needs orbitals or charges to order, or atoms to pair."], "values": {"band_gap_eV": 0.0, "band_gap_with_spin_orbit_eV": 0.0}, "structure": {"cell": {"a": 6.725, "b": 3.882, "c": 6.678, "beta": 90.04}, "sites": [["Hf", "1a", 0, 0, 0], ["Ti", "1e", 0.5, 0.5, 0], ["Te", "2m", 0.3415, 0, 0.254], ["Te", "2n", 0.1742, 0.5, 0.7384]], "relaxed_in": "r²SCAN+rVV10", "starting_structure": "a calculated one from the Alexandria database"}, "ground_state": {"method": "r²SCAN+rVV10", "program": "dft", "energy_above_hull_meV_per_atom": 11, "band_gap_eV": 0.0, "band_gap_with_spin_orbit_eV": 0.0, "magnetic_order": "none"}, "notes_on_the_results": {"notes": ["When HSE06 is made self-consistent with spin–orbit coupling, there is still no gap."]}, "run_times": {"this_property": ["HSE06 single point with band energies (6 atoms, 105 k-points, bands at 9 k-points): 17 s on 16 vCPUs (AMD EPYC).", "HSE06 single point (6 atoms, 105 k-points): 19 s on 16 vCPUs (AMD EPYC).", "r²SCAN+SOC single point with band energies (6 atoms, 168 k-points, with a search for the band edges over many further k-points): 15 s on 16 vCPUs (AMD EPYC).", "HSE06+SOC single point with band energies (6 atoms, 105 k-points, bands at 2 k-points): 1.8 min on 32 vCPUs (AMD EPYC).", "r²SCAN single point, 2 runs (6 atoms): 7 s (48 k-points) and 30 s (504 k-points) on 4 vCPUs (AMD EPYC).", "r²SCAN single point with band energies (6 atoms, 240 k-points, bands at 361 k-points): 11 s on 16 vCPUs (AMD EPYC).", "Together these used 77 vCPU-minutes."]}}